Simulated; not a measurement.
{"formula": "Ce2Pt2Cd", "space_group": "P4/mbm", "property": "a calculation that gave no result", "of": {"calculation": "magnetocrystalline anisotropy", "settings": {"functional": "r2SCAN", "self-consistent": false}}, "method": {"name": "magnetocrystalline anisotropy, for the crystal as relaxed in r²SCAN", "program": "dft"}, "notes": ["The remaining notes are on the crystal's structure and ground state.", "r²SCAN leaves the 4f electron of trivalent Ce at the Fermi level, which can make an insulator a metal. A partly filled 4f shell has several states in r²SCAN, and a calculation can end in one that is up to 0.1 eV per atom above the lowest.", "r²SCAN can give a metal moments that are too large, or that the real one lacks, and can choose the wrong order."], "caution": "The crystal's structure or ground state is in some doubt; see the notes after the results.", "structure": {"cell": {"a": 7.837, "c": 3.839}, "sites": [["Ce", "4g", 0.1709, 0.6709, 0], ["Pt", "4h", 0.3678, 0.8678, 0.5], ["Cd", "2b", 0, 0, 0.5]], "relaxed_in": "r²SCAN", "starting_structure": "a calculated one from the Materials Project"}, "ground_state": {"method": "r²SCAN", "program": "dft", "energy_above_hull_meV_per_atom": 0, "magnetic_order": "antiferromagnetic", "kind_of_order_is_decided_in_this_method": false}, "notes_on_the_results": {"notes": ["The anisotropy is not settled, since the spins' response to spin–orbit coupling could not be solved.", "The remaining notes are on the crystal's structure and ground state.", "The magnetic order is undecided, since the lowest states are too close to rank with confidence.", "In its magnetic order, a distortion shifts atoms by up to 0.01 Å, which is averaged out in the structure that is given."]}, "run_times": {"this_calculation": ["r²SCAN single point with force-theorem magnetic anisotropy, stopped by an error (20 atoms, 5×5×5 k-mesh, spin-polarised): 3.6 min on 16 vCPUs (AMD EPYC)."]}}